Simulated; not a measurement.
{"formula": "CsEuBr3", "space_group": "Pnma", "property": "orbital make-up of the electronic states", "method": {"name": "r²SCAN+rVV10, with Löwdin's projections of the states", "program": "our DFT code", "known_error": "In our tests on 61 crystals, our DFT code and VASP agreed within 0.05 eV on a centre and 1 point on a share nine times in ten, but another choice of orbitals often changes a share by 10 to 60% of itself, and typically moves a centre by 0.1 eV, or by 0.3 for an early metal's d and 0.7 for a metal's p."}, "notes": ["Our DFT code projects the states on free atoms' orbitals, made orthogonal by Löwdin's method, and our own script averages over energy, so counts and shares are approximate.", "A shell's centre is the mean energy of the middle 80% of its filled states, over all its element's atoms, and its marks are the means around their 10% and 90% points. Its count includes its share of the bonds, so a formally empty shell has one too.", "Energies are from the valence-band top, and states are counted down to −12 eV, or −17 for Cs 5p, Eu 5d and Br 4p. A shell may have gaps between its marks, so its centre is a mean and needn't be a level. Weight in a distant band can pull a mark far out, and the centre too.", "The shares of the highest filled and the lowest empty state are means over any states that are degenerate with them. Those within 0.3 eV can differ, since a flatter band nearby can outweigh that state.", "The rest of the states lies in shells that aren't named, such as most elements' outer s, or in no orbital, as between the atoms. At the lowest empty state it is so large that the named shells are a poor description. Most metals' empty p shells aren't projected on, so their neighbours' counts and shares take in part of that weight.", "The empty d shell of Cs isn't projected on, so the other atoms' shares take in part of that weight.", "The d shell of Eu is wide enough to take in part of the neighbours' states, so its weight in the filled states can be too high.", "These states are calculated without spin–orbit coupling, which would split Br 4p, Cs 5p and Eu 4f.", "The remaining notes are on the crystal's structure and ground state.", "r²SCAN can make the volume of a compound of divalent Eu 5% too small.", "r²SCAN puts europium's filled 4f states too high, so the real gap may be much wider than r²SCAN's.", "r²SCAN+rVV10 can choose the wrong magnetic order, or give one to a crystal that really has none."], "caution": "The crystal's structure or ground state is in some doubt; see the notes after the results.", "structure": {"cell": {"a": 8.345, "b": 11.693, "c": 8.01}, "sites": [["Cs", "4c", 0.0612, 0.25, 0.4818], ["Eu", "4a", 0, 0, 0], ["Br", "4c", 0.4924, 0.25, 0.5681], ["Br", "8d", 0.1998, 0.5352, 0.6959]], "relaxed_in": "r²SCAN+rVV10", "starting_structure": "a measured one from the Crystallography Open Database"}, "values": {"filled_shells": {"Cs 5p": {"electrons_per_atom": 6.0, "centre_eV": -10.03, "lower_mark_eV": -10.1, "upper_mark_eV": -10.0}, "Eu 5d": {"electrons_per_atom": 1.2, "centre_eV": null, "lower_mark_eV": null, "upper_mark_eV": -4.4}, "Eu 4f": {"electrons_per_atom": 7.0, "centre_eV": -0.11, "lower_mark_eV": -0.1, "upper_mark_eV": 0.0}, "Br 4p": {"electrons_per_atom": 5.5, "centre_eV": -4.57, "lower_mark_eV": -5.3, "upper_mark_eV": -4.0}}, "shares_within_0.3_eV_of_the_valence_band_top_percent": {"Eu 4f": 99, "Br 4p": 1}, "shares_within_0.3_eV_of_the_conduction_band_bottom_percent": {"Eu 5d": 72, "Br 4p": 1, "the rest": 26}, "shares_of_the_highest_filled_state_percent": {"Eu 4f": 97, "Br 4p": 3}, "shares_of_the_lowest_empty_state_percent": {"Eu 5d": 2, "the rest": 98}, "other_spins_edge_below_the_valence_band_top_eV": 3.86, "other_spins_edge_above_the_conduction_band_bottom_eV": 0.17, "top_and_bottom_have_opposite_spins": false}, "ground_state": {"method": "r²SCAN+rVV10", "program": "our DFT code", "energy_above_hull_meV_per_atom": 19, "magnetic_order": "ferromagnetic", "kind_of_order_is_decided_in_this_method": false}, "notes_on_the_results": {"notes": ["Part of Eu 5d lies far down, among the s bands, which pull its lower mark down to −16.7 eV, and can pull its centre too, which comes out at −6.98 eV, so neither is given as a value.", "The highest energy at which Cs 5p holds most of the states is −9.96 eV, and the next band begins 3.90 eV above that.", "The remaining notes are on the crystal's structure and ground state.", "The magnetic order is undecided, since the lowest states are too close to rank with confidence.", "The gap depends on the order: in r²SCAN+rVV10 and on the same k-points, another state, with opposed spins and no net moment, has a gap that is 0.08 eV wider."]}, "run_times": {"this_property": ["Our DFT code, r²SCAN+rVV10 single point with density of states (20 atoms, 3×3×3 k-mesh, 245-point k-mesh for the density of states, spin-polarised): 94 s on 16 vCPUs (AMD EPYC)."]}}